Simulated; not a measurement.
{"fragment": "I", "formula": "I", "face": "NiAl(110)", "about": "Part of a network of reactions for the thermal atomic layer deposition of NiAl on itself. The slab was cut from the crystal at rev-vdW-DF2's lattice (a = 2.881 Å), and is 6.2 Å thick, with its lowest 50% of atoms held and Al and Ni outermost. In rev-vdW-DF2 it had the lowest surface energy of 8 endings of 5 low-index faces that aren't polar, each in its smallest cell, at chemical potentials midway between those of the film's equilibria with its two neighbouring solids. In rev-vdW-DF2's tests of this slab with Cl, CO and an adatom, a finer k-mesh than the energies' moved an energy of adsorption by up to 0.02 eV (1.2%), a wider cell (where the site was the same) by 0.01 eV (1.1%), and more held layers by 0.04 eV (2.9%), where the percentages are of those energies' mean size.", "method": "Plane-wave PAW DFT. rev-vdW-DF2 made the structures and vibrations, from starts that learned potentials proposed, and r²SCAN+rVV10, optB88-vdW and RPBE are single points on those structures. optB88-vdW is close kin to rev-vdW-DF2, so their agreement shows little, and RPBE has no dispersion, so it binds large fragments too weakly. A star marks what is adsorbed. Each fragment is alone in its cell on a clean face, where a film that grows is crowded and rough. Energies are electronic, with no zero-point energy unless they say so. The slab is Al32Ni32, with its lowest 32 atoms held, in a cell of 0.94 nm² by 22.5 Å, with a dipole correction. Its k-mesh is 2×2 shifted for structures and 3×3 for energies, which are extrapolated from a Gaussian smearing of 0.2 eV. Each energy had a search for lower electronic states. rev-vdW-DF2's also tested for a magnet, and the other methods have spin only where it found one. Free molecules and solids were relaxed in rev-vdW-DF2 too, in cells and meshes of their own, and each method has one cutoff for them and the slab. Atoms count as bonded within 1.22 times the sum of their covalent radii plus 0.1 Å, and hollows of different stacking aren't told apart. Wavenumbers are with the slab held still, so by the reduced mass the stretch of a bond to one of its atoms is too low, by up to about half where that atom is much the lighter.", "search": "The learned potential PET-MAD relaxed 32 starts, which were made by docking it at random sites. Another learned potential relaxed 48 more starts. DFT relaxed 2 of the proposed structures.", "known_errors": ["Against 9 binding energies of H, O and small molecules on Ru, Rh and Ir, derived from measurements, the mean absolute error was 0.33 eV (29% of the mean size) in rev-vdW-DF2, 0.49 (43%) in r²SCAN+rVV10, 0.33 (29%) in optB88-vdW and 0.29 (25%) in RPBE. In rev-vdW-DF2, all of them were too strong. RPBE's error is mostly that of NH₃ and two alkanes, which it binds too weakly or not at all. In rev-vdW-DF2, 7 differences between them of over 0.2 eV (0.61 on average) were 25% off, and 100% had the right sign. So rev-vdW-DF2 missed our pass mark (0.2 eV and 25%, with differences under 50% off and 85% right in sign). Trends between faces are barely tested. No measured case had a halogen, a precursor or a large ligand, or was on Mo or a compound.", "A random 75 early fragments were searched again, about three times as hard and from another seed. In rev-vdW-DF2 that found a state over 0.1 eV lower (3% of a mean formation energy) in 6 of them, by at most 0.8 eV. The larger ones among them had had about 50 to 65 starts on PET-MAD, where later ones have 112."], "adsorption_energy_eV": {"reaction": "I(g) → I*", "unpaired_electrons_in_the_gas": 1, "rev-vdW-DF2": -2.74, "r²SCAN+rVV10": -2.9, "optB88-vdW": -2.68, "RPBE": -2.14, "range": "0.76 eV, 29% of their mean size (0.22 eV without RPBE)", "signs": "agree"}, "formation_energy_eV": {"reaction": "HI(g) → I* + 0.5 H2(g)", "rev-vdW-DF2": -1.61, "r²SCAN+rVV10": -1.81, "optB88-vdW": -1.6, "RPBE": -1.11, "range": "0.70 eV, 46% of their mean size (0.21 eV without RPBE)", "signs": "agree"}, "desorption": {"about": "Whole, by detailed balance with an ideal gas, assuming that every collision sticks with no barrier, on 15 sites a nm². It may react sooner. The adsorbate's atoms vibrate harmonically on a rigid slab, with imaginary modes and those under 50 cm⁻¹ raised to that, which understates the entropy of what is loosely bound.", "°C": [200, 300, 400], "rev-vdW-DF2_zero_point_change_on_adsorbing_eV": 0.01, "free_energy_of_adsorption_at_10_Pa_eV": {"rev-vdW-DF2": [-1.75, -1.55, -1.35], "r²SCAN+rVV10": [-1.92, -1.71, -1.51], "optB88-vdW": [-1.69, -1.49, -1.29], "RPBE": [-1.16, -0.95, -0.75]}, "log10_rate_constant_per_s": {"rev-vdW-DF2": [-14.8, -9.8, -6.3], "r²SCAN+rVV10": [-16.5, -11.2, -7.5], "optB88-vdW": [-14.2, -9.3, -5.9], "RPBE": [-8.5, -4.6, -1.9], "range": [8.0, 6.6, 5.6], "range_without_RPBE": [2.3, 1.9, 1.6]}}, "in_rev-vdW-DF2": {"bonded": "I to 2 Al and 2 Ni", "bonds_to_the_slab_Å": {"I1–Ni(s)": [2.68, 2.68], "I1–Al(s)": [3.0, 3.02]}, "bader_charge_e": -0.39, "work_function_eV": {"clean": 4.89, "with_it": 4.69}, "d_band_centre_of_the_bonded_atoms_when_clean_eV": -1.53, "largest_move_of_a_slab_atom_Å": 0.09, "wavenumbers_cm-1": "21 57 103", "poses_and_their_eV_above_it_on_the_structures_mesh": [["I to 2 Al and 2 Ni", 0.0], ["I to 2 Al and 1 Ni", 0.18]], "structure_Å": "I1 0.00 0.00 2.10; Al(s) -1.72 1.21 -0.05; Al(s) 1.74 -1.23 -0.05; Ni(s) 0.86 1.19 -0.15; Ni(s) -0.84 -1.21 -0.15"}, "run_times": ["a search for a fragment's poses with the learned potential PET-MAD (65 atoms): 44 s on 16 vCPUs (AMD EPYC).", "relaxations with a learned potential, and not DFT (65 atoms): 4 s on one shared H100.", "rev-vdW-DF2 relaxation of a slab, 3 runs (64 to 65 atoms): 23 to 46 s each on 16 vCPUs (AMD EPYC).", "rev-vdW-DF2 single point on a slab, with a search for lower electronic states, 3 runs (64 to 65 atoms): 11 to 190 s each on 16 vCPUs (AMD EPYC).", "r²SCAN+rVV10 single point on a slab, with a search for lower electronic states, 2 runs (64 to 65 atoms): 71 to 116 s each on 16 vCPUs (AMD EPYC).", "optB88-vdW single point on a slab, with a search for lower electronic states, 2 runs (64 to 65 atoms): 18 to 42 s each on 16 vCPUs (AMD EPYC).", "RPBE single point on a slab, with a search for lower electronic states, 2 runs (64 to 65 atoms): 17 to 33 s each on 16 vCPUs (AMD EPYC).", "rev-vdW-DF2 force constants of an adsorbate by finite differences in the DFT code (65 atoms): 69 s on 16 vCPUs (AMD EPYC)."]}